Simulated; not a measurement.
{"title": "Sc dissolved in NiSi₂", "series": ["Guests in NiSi₂, on the Ni site", "Guests in NiSi₂, on the Si site", "Sc in silicides, on a metal's site", "Sc in silicides, on a non-metal's site"], "method": "Plane-wave PAW DFT in our DFT code, in a neutral periodic cell of the ideal crystal, of fixed size, at 0 K, with no zero-point energy or spin–orbit coupling. The learned potentials PET-MAD-S 1.6 and PET-OMat-S 1.0 proposed starting structures, and give none of the values. r²SCAN relaxed them with quicker settings: a 2×2×2 k-mesh, a smearing of 0.2 eV, coarser grids, larger cores for a host's late metals, and plane waves that fade out around 390 eV. r²SCAN's energies are single points at those structures, on a 5×5×5 mesh (interpolated from a coarser one) with that cutoff at 510 eV and a search for lower electronic and magnetic states, and are extrapolated from a smearing of 0.1 eV to none. PBEsol, RPBE and optB86b-vdW gave single points on the coarse mesh, with spin only where r²SCAN has moments and with those structures stretched to each one's own lattice, and take r²SCAN's correction for the mesh.", "definitions": "A solution energy is that of putting one guest atom in the crystal, and is positive where that costs energy. The guest comes from hexagonal close-packed Sc. A removed host atom goes to a reservoir at either of two limits. Each is where the host meets that pure element (face-centred cubic Ni; diamond-cubic Si) or, if that comes first, where the other element's vacancies cost nothing. Each method has its own limits, which are named as in r²SCAN. These are outer bounds, which ignore antisites, the host's other compounds and any that the guest would form. A relaxation volume is by how much the defect would swell a free crystal, from the cell's pressure. The strain energy is roughly what that swelling would take off the solution energy, and hasn't been taken off. A route's highest saddle includes the making of any vacancy, and so is its activation energy in equilibrium, along its easiest direction. Routes and sites that aren't listed aren't compared, and may be lower.", "known_errors": "These solution energies haven't been checked against measurements. In compounds, activation energies were on average 51% off the measured ones, and 9 of 10 were too high. That misses our mark for the values. In tests, a final mesh 1.6 times as dense moved 9 solution energies by 0.03 eV on average (0.9% of their size, and 0.06 eV at most). Cells of twice the size moved 15 solution energies by 0.05 eV on average (1.4% of their size, and 0.19 eV at most). VASP in our DFT code's place moved 9 solution energies by 0.01 eV on average (0.3% of their size, and 0.03 eV at most).", "doubts": ["Some of these results are doubtful; see the notes after them."], "host": {"name": "NiSi₂", "structure": "fluorite", "space_group": "Fm-3m (225)", "r²SCAN lattice constants, Å": [5.386, 5.386, 5.386], "r²SCAN bulk modulus, GPa": 161, "supercell": "192 sites, at least 15.23 Å from their images", "formation energy, eV per atom": {"r²SCAN": -0.35, "PBEsol": -0.45, "RPBE": -0.31, "optB86b-vdW": -0.33}, "r²SCAN mean Bader charges, e": {"Ni": -0.97, "Si": 0.49}, "r²SCAN chemical potentials, in eV from the pure elements'": {"Ni-rich (where Si vacancies cost nothing)": {"Ni": -0.71, "Si": -0.17}, "Si-rich": {"Ni": -1.05, "Si": 0.0}}}, "sites": {"on the Ni site": {"solution energy, eV": {"against pure Ni": {"r²SCAN": 3.36, "PBEsol": 3.25, "RPBE": 2.89, "optB86b-vdW": 2.79}, "Ni-rich (where Si vacancies cost nothing)": {"r²SCAN": 2.65, "PBEsol": 3.25, "RPBE": 2.89, "optB86b-vdW": 2.79}, "Si-rich": {"r²SCAN": 2.32, "PBEsol": 1.89, "RPBE": 1.95, "optB86b-vdW": 1.81}}, "agreement": "r²SCAN, PBEsol, RPBE and optB86b-vdW put its value against pure Ni from 2.79 to 3.36 eV, a spread of 17% of r²SCAN's value.", "in r²SCAN": {"guest's nearest atoms' distances, Å": {"Si": [2.56, 2.56, 2.56, 2.56, 2.56, 2.56, 2.56, 2.56]}, "guest's Bader charge, e": 1.3, "guest's Bader volume, Å³": 9.6, "guest's moment, μB": 0.0, "relaxation volume, Å³": 21.8, "those distances in the perfect crystal, Å": {"Si": [2.33, 2.33, 2.33, 2.33, 2.33, 2.33, 2.33, 2.33]}, "guest's distance from the site, Å": 0.01, "largest move of a host atom, Å": 0.24, "strain energy of the fixed cell, eV": 0.1, "atoms around the guest (x y z from it, Å)": "Si 1.48 1.48 -1.47; Si 1.47 1.47 1.49; Si -1.48 -1.48 -1.46; Si 1.47 -1.49 -1.47; Si -1.49 1.47 -1.47; Si 1.47 -1.48 1.49; Si -1.48 1.47 1.49; Si -1.48 -1.48 1.48"}}, "on the Si site": {"solution energy, eV": {"against pure Si": {"r²SCAN": -0.68, "PBEsol": -0.45, "RPBE": -0.57, "optB86b-vdW": -0.74}, "Ni-rich (where Si vacancies cost nothing)": {"r²SCAN": -0.85, "PBEsol": -1.12, "RPBE": -1.04, "optB86b-vdW": -1.23}, "Si-rich": {"r²SCAN": -0.68, "PBEsol": -0.45, "RPBE": -0.57, "optB86b-vdW": -0.74}}, "agreement": "r²SCAN, PBEsol, RPBE and optB86b-vdW put its value against pure Si from -0.74 to -0.45 eV, a spread of 43% of r²SCAN's value.", "in r²SCAN": {"guest's nearest atoms' distances, Å": {"Ni": [2.46, 2.46, 2.46, 2.46], "Si": [2.73, 2.73, 2.73, 2.73, 2.73, 2.73]}, "guest's Bader charge, e": 1.51, "guest's Bader volume, Å³": 9.7, "guest's moment, μB": 0.0, "relaxation volume, Å³": 8.0, "those distances in the perfect crystal, Å": {"Ni": [2.33, 2.33, 2.33, 2.33], "Si": [2.69, 2.69, 2.69, 2.69, 2.69, 2.69]}, "guest's distance from the site, Å": 0.0, "largest move of a host atom, Å": 0.13, "strain energy of the fixed cell, eV": 0.01, "atoms around the guest (x y z from it, Å)": "Ni -1.42 -1.42 -1.42; Ni 1.42 1.42 -1.42; Ni -1.42 1.42 1.42; Ni 1.42 -1.42 1.42; Si -2.73 0.00 0.00; Si 0.00 0.00 -2.73; Si 0.00 -2.73 0.00; Si 0.00 0.00 2.73; Si 0.00 2.73 0.00; Si 2.73 0.00 0.00"}}}, "compared": {"Ni-rich (where Si vacancies cost nothing)": {"lowest of these sites": {"r²SCAN": "Si site", "PBEsol": "Si site", "RPBE": "Si site", "optB86b-vdW": "Si site"}, "each route's highest saddle over the guest on its lowest site, eV": {"by Ni vacancies": {"PBEsol": 7.92, "RPBE": 7.29, "optB86b-vdW": 7.42}}}, "Si-rich": {"lowest of these sites": {"r²SCAN": "Si site", "PBEsol": "Si site", "RPBE": "Si site", "optB86b-vdW": "Si site"}, "each route's highest saddle over the guest on its lowest site, eV": {"by Ni vacancies": {"PBEsol": 4.53, "RPBE": 4.94, "optB86b-vdW": 4.96}}}}, "notes_on_the_results": {"doubts": ["The route by Ni vacancies has doubts, which its own record lists."]}, "run_times": ["r²SCAN relaxation of the perfect supercell, in our DFT code (192 atoms): 103 s on 16 vCPUs (AMD EPYC).", "r²SCAN single points at the full cutoff, on the fine mesh with a search for lower electronic states, and on the coarse mesh, in our DFT code, 3 runs (192 atoms): 67 to 73 s each on one H100.", "single points in PBEsol, RPBE, optB86b-vdW, in our DFT code, 3 runs (192 atoms): 13 to 16 s each on one H100.", "relaxations of a reference crystal or molecule in each functional, in our DFT code, 8 runs (1 to 8 atoms): 6 to 20 s each on 8 vCPUs (AMD EPYC).", "a search for single sites' forms with the learned potential PET-MAD-S 1.6, which only proposes structures, 2 runs (192 atoms): 94 to 307 s each on 8 vCPUs (AMD EPYC, Intel Xeon).", "r²SCAN relaxations of one site, in our DFT code, 2 runs (192 atoms): 213 to 359 s each on 8 vCPUs (AMD EPYC 9755)."]}